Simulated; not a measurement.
{"formula": "CsFeP2O7", "space_group": "P2_1/c", "property": "magnetic ordering temperature, exchange couplings and magnons", "method": {"name": "r²SCAN+U (U = 2.5 eV on Fe) fit to collinear orders' energies, with a classical Monte Carlo", "program": "The DFT code and UppASD 6.0.2", "known_error": "On oxides and fluorides with a U it was mostly too low, and came within a quarter of the measured ordering temperature for 7 of 9 in our first test but only 1 of 11 in a second, where it gave 0.1 to 2 times the measured one, and it was far too high for a ferromagnetic iodide."}, "notes": ["These values belong to the calculated collinear order, which may well not be the real one, and another order would have others.", "The couplings are from the energies of collinear orders, with the relaxed crystal held. 23 runs were made, in cells of up to 88 atoms. The k-meshes have 8 to 16 points.", "The model leaves out anisotropy, which can hold a collinear order against a small gain.", "The Curie–Weiss temperature is much rougher than an ordering temperature, and can have the wrong sign where couplings compete.", "A coupling's neighbours are the number of such pairs that an atom of its first site has, on average.", "With the same couplings, quantum spins S would have mean-field and Curie–Weiss temperatures (S + 1)/S times as large as these classical ones.", "With a U the couplings and magnons may still be too strong. Classical spins order too low, which can hide that in the temperature.", "The remaining notes are on the crystal's structure and ground state.", "In our tests on oxides, the gap in r²SCAN with a U missed measured ones by 0.5 eV on average, and was about as often too wide as too narrow.", "r²SCAN+U can choose the wrong magnetic order, or give one to a crystal that really has none."], "caution": "Some of these results are doubtful; see the notes after them.", "values": {"neel_temperature_K": null, "mean_field_temperature_K": null, "curie_weiss_temperature_K": -59, "model_keeps_the_order": false, "magnon_bandwidth_meV": null, "mean_spins_with_what_they_induce_μB": {"Fe": 5.0}, "chief_couplings": [{"pair": "Fe–Fe", "distance_Å": 5.16, "neighbours": 2, "spins": "parallel", "J_meV": -1.0}, {"pair": "Fe–Fe", "distance_Å": 5.33, "neighbours": 1, "spins": "opposed", "J_meV": -0.59}, {"pair": "Fe–Fe", "distance_Å": 5.34, "neighbours": 1, "spins": "opposed", "J_meV": -1.5}, {"pair": "Fe–Fe", "distance_Å": 6.2, "neighbours": 2, "spins": "opposed", "J_meV": -1.43}, {"pair": "Fe–Fe", "distance_Å": 6.43, "neighbours": 2, "spins": "opposed", "J_meV": -4.08}, {"pair": "Fe–Fe", "distance_Å": 6.49, "neighbours": 1, "spins": "opposed", "J_meV": 0.02}, {"pair": "Fe–Fe", "distance_Å": 6.93, "neighbours": 1, "spins": "opposed", "J_meV": -0.02}, {"pair": "Fe–Fe", "distance_Å": 7.71, "neighbours": 2, "spins": "parallel", "J_meV": -0.04}, {"pair": "Fe–Fe", "distance_Å": 8.34, "neighbours": 2, "spins": "parallel", "J_meV": -0.01}, {"pair": "Fe–Fe", "distance_Å": 8.43, "neighbours": 2, "spins": "parallel", "J_meV": -0.08}]}, "structure": {"cell": {"a": 7.712, "b": 9.997, "c": 8.43, "beta": 104.81}, "sites": [["Cs", "4e", 0.1961, 0.2049, 0.0389], ["Fe", "4e", 0.2402, 0.6008, 0.2585], ["P", "4e", 0.1317, 0.5925, 0.8341], ["P", "4e", 0.4234, 0.6258, 0.6815], ["O", "4e", 0.0117, 0.5005, 0.2651], ["O", "4e", 0.0941, 0.7349, 0.77], ["O", "4e", 0.1584, 0.5805, 0.0164], ["O", "4e", 0.3178, 0.5465, 0.7963], ["O", "4e", 0.3183, 0.6007, 0.5068], ["O", "4e", 0.3893, 0.0665, 0.7732], ["O", "4e", 0.433, 0.7273, 0.2322]], "relaxed_in": "r²SCAN+U (U = 2.5 eV on Fe)", "starting_structure": "a measured one from the Crystallography Open Database"}, "ground_state": {"method": "r²SCAN+U", "program": "dft", "energy_above_hull_meV_per_atom": 0, "magnetic_order": "antiferromagnetic"}, "notes_on_the_results": {"notes": ["They are fitted to E = −Σ J e·e over pairs of unit vectors, so a positive J favours parallel spins. There are 13 couplings, out to 9.4 Å, which take in those of longer bonds. Of the couplings, 3 are too small to tell from none, and taken as none. The fit misses the energies by 0.01 meV per spin, where those energies span 13 meV per spin.", "All of one atom's couplings add up to: Fe +10.9 meV. In such a sum each counts as positive where it favours this order. In the model, parallel spins lie 13 meV per spin above this order, with the structure held.", "Cooled in UppASD, the model ends in a spiral or canted state, 0.32 meV per spin below this order. That gain is 5.6% of the cooled state's energy. In that state the Fe–Fe pairs at 5.16 Å that are parallel in this order have a mean cosine of −0.09, and the Fe–Fe pairs at 5.34 Å that are opposed in this order have a mean cosine of −0.40.", "In a classical Monte Carlo (UppASD) the cooled state orders at 22 K, against 44 K in mean field. Since that state isn't the collinear order that was calculated, neither of its temperatures is given as a value."]}, "run_times": {"this_property": ["r²SCAN+U single point, 23 runs (spin-polarised): from 17 s (44 atoms, 16 k-points) to 40 s (88 atoms, 12 k-points) on 16 vCPUs (AMD EPYC), summing to 11 min.", "UppASD, classical Heisenberg Monte Carlo temperature scan with the model's ground state (4 spins and 32 couplings per cell, supercells of some thousands of spins): 31 s on 16 vCPUs (AMD EPYC).", "Together these used 3.1 vCPU-hours."]}}